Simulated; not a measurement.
{"formula": "Li4MnF7", "space_group": "P-1", "property": "refractive index and optical absorption", "method": {"name": "r²SCAN+U by independent particles, moved to HSE06's gap, without excitons, local fields, phonons or spin–orbit coupling", "program": "dft", "known_error": "We have no test on magnets, and in our tests on 54 other crystals with direct gaps over 1.2 eV, it missed the refractive index measured below the gap by 3% on average."}, "notes": ["In a magnet one shift for all transitions is crude, and those within an ion's own shell, which colour many such crystals, are missing.", "The onsets share the error of HSE06's gap. In our tests on 44 magnetic insulators of 3d metals, HSE06 missed the measured gap, mostly an edge of absorption, by 0.7 eV on average, and was usually too wide.", "Coordinates of k are in the reciprocal axes of the conventional cell.", "The remaining notes are on the crystal's structure and ground state.", "In our tests on five chlorides and bromides, the gap in r²SCAN with a U was up to 1.5 eV too narrow. We have tested no fluoride, whose gap may be several eV too narrow.", "r²SCAN+U can choose the wrong magnetic order, or give one to a crystal that really has none."], "caution": "The crystal's structure or ground state is in some doubt; see the notes after the results.", "structure": {"cell": {"a": 5.523, "b": 6.852, "c": 7.353, "alpha": 63.23, "beta": 69.7, "gamma": 76.21}, "sites": [["Li", "2i", 0.1524, 0.5418, 0.3121], ["Li", "2i", 0.162, 0.554, 0.8022], ["Li", "2i", 0.4746, 0.7187, 0.8766], ["Li", "2i", 0.4866, 0.7114, 0.3518], ["Mn", "1a", 0, 0, 0], ["Mn", "1b", 0, 0, 0.5], ["F", "2i", 0.073, 0.6783, 0.018], ["F", "2i", 0.107, 0.8775, 0.257], ["F", "2i", 0.175, 0.2473, 0.3034], ["F", "2i", 0.2251, 0.476, 0.5658], ["F", "2i", 0.2984, 0.8435, 0.5701], ["F", "2i", 0.3414, 0.0232, 0.8482], ["F", "2i", 0.4885, 0.4347, 0.8463]], "relaxed_in": "r²SCAN+U (U = 1.7 eV on Mn)", "starting_structure": "a calculated one from the Materials Project"}, "values": {"refractive_index_at_long_wavelengths": 1.47, "electronic_permittivity": 2.15, "refractive_index_at_589_nm": 1.48, "refractive_index_at_589_nm_by_polarisation": {"at 28° from b": 1.43, "at 55° from c": 1.48, "at 18° from a": 1.51}, "birefringence_at_long_wavelengths": 0.072, "birefringence_at_589_nm": 0.076, "abbe_number": 58, "onset_of_direct_absorption_at_1_per_μm_eV": 5.48, "onset_above_band_gap_eV": 1.72, "onset_of_direct_absorption_at_10_per_μm_eV": 6.42, "direct_absorption_at_589_nm_per_μm": 0, "efficiency_of_an_ideal_solar_cell_0.5_μm_thick_by_direct_absorption_percent": 0.0}, "ground_state": {"method": "r²SCAN+U", "program": "dft", "energy_above_hull_meV_per_atom": 26, "magnetic_order": "ferrimagnetic"}, "notes_on_the_results": {"notes": ["Every transition is moved up by 1.76 eV, which makes the least direct gap 3.81 eV, as in HSE06. The band gap in HSE06 is 3.76 eV, and without phonons nothing is absorbed between the two.", "The transition across r²SCAN+U's least direct gap, at the zone-boundary point k = (0.5, 0.5, 0), is forbidden or nearly so: its Kane energy 2|p|²/m is under 0.01 eV. No transition at that point up to 3.0 eV higher has a mean Kane energy of 1 eV.", "Direct absorption that is under 1 per μm, but can still matter in a thick piece, begins at the least direct gap of 3.81 eV.", "Some polarisation reaches 1 per μm at 5.45 eV, and at 5.82 eV all of them do, a spread of 0.37 eV. The first polarisation lies perpendicular to the ab plane and the last at 30° from b, 61° apart.", "Up to 11 eV, the mean ε₂, smoothed by 0.1 eV, has peaks of 0.91 at 6.9 eV, 0.99 at 8.0 eV, 1.6 at 8.7 eV and 1.1 at 9.7 eV.", "The remaining notes are on the crystal's structure and ground state.", "Learned potentials relaxed some other structures of this formula and put them higher, and DFT didn't calculate them, so one may still be lower.", "Its opposed Mn moments are equal, as in an antiferromagnet, and it counts as ferrimagnetic only because no symmetry relates their sites."]}, "run_times": {"this_property": ["HSE06 single point with band energies (24 atoms, 36 k-points, bands at 7 k-points, spin-polarised): 75 s on 16 vCPUs (Intel Xeon).", "r²SCAN+U single point with independent-particle optics (24 atoms, 210 k-points, 144 bands, k·p interpolation between the k-points, spin-polarised): 2.4 min on 16 vCPUs (Intel Xeon).", "r²SCAN+U single point with independent-particle optics (24 atoms, 210 k-points, 1 k-point for the optics, 42 empty bands, spin-polarised): 1.8 min on 16 vCPUs (Intel Xeon).", "Together these used 88 vCPU-minutes."]}}